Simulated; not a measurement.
{"formula": "Ag10Si3S11", "space_group": "P-1", "property": "point defect", "of": {"defect": "Cr on Ag's site", "site": ["Ag", "2i", 0.0087, 0.2668, 0.3129]}, "method": {"name": "HSE06 supercell at one k-point, with the atoms held where r²SCAN left them after a search in PBEsol, and corrected for its size", "program": "VASP 6.6.1, with our DFT code for the band gap and the permittivities, and pydefect 0.10.1 for the correction", "known_error": "Twelve levels of V to Ni in five semiconductors, none an oxide or halide, lay 0.2 eV too near the valence band on average and up to 0.75."}, "notes": ["VASP then ran HSE06 on five of the defect's structures and on the perfect cell, with the atoms held. Those are the states that were stable in r²SCAN or might become so, with any other spin that lay lowest in PBEsol but that neither of the two could hold, and the hybrid hasn't tested any other charge. The valence-band top is the perfect cell's highest level, moved by r²SCAN's step from its k-point to the true top, and the gap of 2.0 eV is HSE06's by our DFT code.", "Where Cr has a partly filled d or f shell, its levels are less sure, since its structures and spins come from semilocal functionals, and a hybrid too can misplace such a shell.", "Only the nearest neighbours are listed, so longer bonds may be left out.", "The remaining notes are on the crystal's structure and ground state.", "r²SCAN puts Cu's and Ag's filled d levels too high, so such a compound's gap is typically 0.6 to 1.1 eV too narrow, and can close."], "caution": "The crystal's structure or ground state is in some doubt; see the notes after the results.", "structure": {"cell": {"a": 6.433, "b": 12.389, "c": 13.569, "alpha": 68.7, "beta": 80.06, "gamma": 79.15}, "sites": [["Ag", "2i", 0.0087, 0.2668, 0.3129], ["Ag", "2i", 0.0588, 0.687, 0.4706], ["Ag", "2i", 0.1143, 0.9625, 0.6534], ["Ag", "2i", 0.2051, 0.5852, 0.0357], ["Ag", "2i", 0.2349, 0.4007, 0.8316], ["Ag", "2i", 0.2864, 0.8375, 0.1225], ["Ag", "2i", 0.2851, 0.3615, 0.6297], ["Ag", "2i", 0.3278, 0.0234, 0.9009], ["Ag", "2i", 0.3916, 0.9674, 0.2989], ["Ag", "2i", 0.3367, 0.7308, 0.8108], ["Si", "2i", 0.1938, 0.1793, 0.0639], ["Si", "2i", 0.3024, 0.5137, 0.3021], ["Si", "2i", 0.4845, 0.2094, 0.4604], ["S", "2i", 0.0168, 0.5258, 0.6647], ["S", "2i", 0.0312, 0.3285, 0.1049], ["S", "2i", 0.1053, 0.0175, 0.1782], ["S", "2i", 0.1111, 0.2021, 0.911], ["S", "2i", 0.1945, 0.8639, 0.5141], ["S", "2i", 0.285, 0.1564, 0.609], ["S", "2i", 0.3232, 0.6796, 0.3084], ["S", "2i", 0.3954, 0.1718, 0.3365], ["S", "2i", 0.4704, 0.4962, 0.1577], ["S", "2i", 0.4705, 0.8186, 0.9456], ["S", "2i", 0.4819, 0.3963, 0.4295]], "relaxed_in": "r²SCAN", "starting_structure": "a calculated one from the Materials Project"}, "values": {"host_band_gap_eV": 2.01, "stable_charges": [1, 0], "transition_levels": [{"charges": "+1/0", "above_valence_band_eV": 1.28, "below_conduction_band_eV": 0.73}]}, "ground_state": {"method": "r²SCAN", "program": "our DFT code", "energy_above_hull_meV_per_atom": 0, "magnetic_order": "none"}, "notes_on_the_results": {"notes": ["Charges from +5 to −1 were calculated, in a supercell of 96 atoms whose images lie 12.8 Å apart. There, at one mean-value k-point, away from Γ, VASP relaxed 42 defect structures with PBEsol, and then, with r²SCAN, the best at each charge that the defect held. A relaxation stops, often at its first step in the second functional, once it is predicted to gain under 4 meV more in the first or 8 meV in the second, and that gain is counted. One that runs out of steps may have up to 50 meV left. The size correction (after Kumagai and Oba) uses a static permittivity of 11.3 to 14.7 by axis. Of three sites it is on the one that is lowest at a charge of +3, by 0.29 and 0.61 eV in PBEsol. Its other charges were started only there, and on another site its levels may differ. Of the ten sites that Ag has, only three were calculated.", "As the Fermi level rises through the gap, the defect's charge goes from +1 to 0. (+1/0) lies 1.28 eV above the valence-band top and 0.73 eV below the conduction-band bottom. No negative state was found to be stable in the gap.", "Counting from the valence-band top, the study from r²SCAN's energies, in the same gap, has (+2/+1) at 0.28 eV; (+1/0) at 1.25 eV.", "At a charge of +1, with four unpaired electrons and 96% of the atoms' spin on one Cr, it has 4 S at 2.39 to 2.56 Å and 2 Ag at 3.03 to 3.08 Å, where Ag had 4 S at 2.56 to 2.67 Å and 2 Ag at 2.95 to 3.00 Å. At a charge of 0, with five unpaired electrons and 94% of the atoms' spin on one Cr, it has 4 S at 2.49 to 2.56 Å and 2 Ag at 2.96 to 3.01 Å, where Ag had 4 S at 2.56 to 2.67 Å and 2 Ag at 2.95 to 3.00 Å.", "In HSE06 some of the charge is in a band at a charge of +3 and −1, so those are left out.", "The remaining notes are on the crystal's structure and ground state.", "The crystal's relaxation moved far from the starting structure."]}, "run_times": {"this_property": ["Our DFT code, r²SCAN single point (48 atoms, 12 k-points): 7 s on 16 vCPUs (AMD EPYC).", "Our DFT code, HSE06 single point with band energies (48 atoms, 6 k-points, bands at 1 k-point): 4.8 min on 32 vCPUs (Intel Xeon).", "Our DFT code, r²SCAN single point with band energies (48 atoms, 30 k-points, bands at 4 k-points): 61 s on 16 vCPUs (Intel Xeon).", "Our DFT code, r²SCAN DFPT Γ-point phonons, permittivity and Born charges with their ground state (48 atoms, 24 k-points, further k-points of its own for the field's response): 38 min on 16 vCPUs (Intel Xeon).", "Our DFT code, r²SCAN DFPT Γ-point phonons with their ground state (48 atoms, 72 k-points): 70 min on 16 vCPUs (Intel Xeon).", "pydefect, finite-size charge corrections, 51 runs: 2 to 4 s each on 4 vCPUs, summing to 1.9 min.", "Its runs, timed or not, include those on the perfect crystal, and the semilocal search for the defect's structures."]}}